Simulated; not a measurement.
{"material": "amorphous Ge₄₄Si₂₃Se₃₃", "nominal_atomic_percent": {"Ge": 44.0, "Se": 33.0, "Si": 23.0}, "how_its_cells_were_made": "A learned potential (a NEP) cooled 6 melts of about 100 atoms (starting temperature 1200 K) at 0.7 K/ps, under 0.3 GPa, and another, PET-MAD, annealed them. VASP, in r²SCAN+rVV10 without spin, then relaxed each glass's atoms and volume at 0 K. The melts were cooled under a load, which was chosen to bring six trial glasses near their measured densities. So fast a quench leaves more disorder than a real glass has, and the composition may really crystallise or unmix.", "cell": "Number 2 of 6. One cell's values scatter about the glass's.", "atoms_in_the_cell": {"Ge": 44, "Se": 33, "Si": 23}, "structure": {"method": "A learned potential's quench, last relaxed in r²SCAN+rVV10 by our DFT code.", "cubic_cell_side_angstrom": 13.599, "positions_angstrom": {"Ge": [[4.35, 7.42, 3.38], [1.95, 6.42, 8.71], [13.27, 5.63, 7.62], [1.17, 12.74, 0.77], [11.52, 1.76, 3.53], [4.01, 6.3, 13.5], [9.63, 12.55, 1.74], [13.47, 12.34, 10.53], [12.79, 8.42, 11.13], [1.58, 10.55, 1.88], [3.0, 8.06, 12.16], [6.85, 7.4, 2.88], [11.82, 9.29, 3.3], [3.42, 9.79, 0.36], [8.05, 9.69, 3.2], [12.85, 12.19, 12.89], [10.2, 8.88, 13.54], [0.49, 6.55, 1.91], [11.11, 7.01, 12.17], [0.95, 1.22, 7.18], [2.4, 1.28, 10.8], [1.17, 6.95, 10.95], [0.34, 0.91, 9.61], [13.01, 2.35, 5.51], [4.05, 2.05, 9.16], [11.67, 7.67, 5.21], [11.53, 9.25, 9.09], [2.95, 5.97, 2.02], [8.49, 10.46, 0.78], [11.65, 11.69, 9.04], [10.78, 4.21, 3.2], [12.7, 5.73, 3.9], [1.97, 3.0, 12.52], [1.11, 1.66, 0.85], [12.31, 1.82, 1.18], [5.98, 9.94, 0.21], [0.38, 4.74, 11.77], [8.96, 6.0, 3.59], [11.0, 0.1, 13.56], [5.04, 3.93, 10.45], [9.33, 0.33, 3.96], [12.52, 9.77, 13.22], [12.72, 5.67, 0.03], [12.49, 4.33, 9.84]], "Se": [[4.95, 3.82, 4.56], [5.61, 9.47, 5.92], [3.52, 12.36, 13.51], [9.73, 12.16, 10.39], [5.86, 10.96, 2.62], [3.63, 12.12, 7.6], [11.53, 11.68, 3.12], [8.07, 2.36, 3.06], [8.67, 5.22, 9.5], [6.41, 10.54, 10.39], [12.79, 8.52, 7.18], [6.26, 0.08, 5.07], [1.83, 10.97, 10.46], [10.47, 7.55, 2.14], [6.31, 7.34, 0.45], [2.97, 13.31, 4.01], [0.63, 4.48, 5.38], [9.38, 7.17, 5.66], [2.99, 6.85, 5.23], [11.02, 3.2, 6.59], [0.95, 11.03, 5.69], [5.68, 6.35, 7.66], [7.75, 4.18, 13.05], [7.4, 3.22, 6.92], [9.2, 8.64, 9.2], [6.58, 0.5, 11.88], [2.65, 8.7, 8.19], [8.14, 11.37, 7.04], [1.69, 2.68, 2.92], [2.8, 2.81, 7.28], [4.95, 7.7, 10.75], [11.57, 13.03, 7.03], [5.04, 2.83, 0.93]], "Si": [[5.14, 0.02, 8.43], [8.35, 10.77, 9.22], [11.85, 2.01, 9.98], [13.54, 8.9, 1.67], [7.4, 3.81, 10.82], [8.39, 1.45, 8.12], [3.72, 3.73, 2.59], [10.74, 1.41, 7.98], [4.13, 4.01, 12.72], [10.22, 1.53, 11.7], [11.32, 3.98, 0.87], [3.23, 12.63, 11.25], [10.48, 5.11, 10.91], [2.49, 11.07, 3.99], [4.42, 9.73, 3.97], [2.11, 12.99, 6.12], [4.22, 7.89, 6.8], [8.12, 1.61, 10.51], [7.08, 13.4, 7.18], [5.48, 12.65, 10.48], [9.94, 3.64, 12.64], [6.7, 2.33, 4.85], [4.27, 5.96, 9.43]]}}, "density": {"method": "The volume that VASP's r²SCAN+rVV10 gave after the learned potential's quench.", "known_error": "It was about 4% under the measured density in 32 chalcogenide glasses and films.", "g_per_cm3": 4.26}, "thermal_conductivity": {"method": "Calculated by the harmonic theory of Allen and Feldman, in r²SCAN+rVV10 without spin, by our plane-wave PAW DFT code. That relaxed the cell's atoms again at its volume, to 0.003 eV/Å, and found its force constants by perturbation theory, at 300 eV and Γ. They were interpolated to 4×4×4 wavevectors, with the long-ranged forces of the Born charges. A mode's diffusivity sums its couplings to the others by the heat flux, and we gave that sum's delta function a Gaussian's standard deviation of 0.55 meV, which is four spacings of the lower half of the modes. The modes have Bose–Einstein statistics, and the structure is frozen at every temperature. Anharmonicity, the long free paths of sound waves, any electrons' heat and a film's interfaces are left out.", "known_error": "It usually reads low, and it failed its check on changes. For about 35 chalcogenide glasses and films at room temperature, it gave a median of about 0.75 of the measured value, and 0.6 to 1.15 for eight in ten. Most bulk selenides read about 0.7, as did Ge₂Sb₂Te₅, the best-measured film, while one laboratory's films and two Te-rich glasses mostly read high. It followed the changes among bulk Ge–Ga–Se glasses, but among like tellurides it did worse than assuming none. Other temperatures are unchecked, and many such glasses soften or crystallise below 600 K.", "at_300_k_w_per_m_k": 0.253, "along_x_y_and_z_at_300_k_w_per_m_k": [0.277, 0.252, 0.23], "by_temperature_w_per_m_k": {"100 K": 0.212, "150 K": 0.234, "200 K": 0.245, "250 K": 0.25, "300 K": 0.253, "400 K": 0.256, "500 K": 0.258, "600 K": 0.259}}, "dielectric_response": {"method": "Perturbation theory in r²SCAN+rVV10 by our DFT code, on one shifted k-point, with the ions' part from the harmonic modes at Γ. One soft mode can dominate that part in a cell.", "known_error": "These weren't checked against measurements, and defect levels in a quenched cell's gap can inflate them. In 99 chalcogenide cells the electronic constant was a median 6% above that of a method in VASP, and the static one 9%. In this cell, the program warned that the k-points may be too few for this response.", "electronic_dielectric_constant": 13.3, "static_dielectric_constant": 20.2, "mean_born_charges_e": {"Ge": 0.67, "Se": -1.79, "Si": 1.29}}, "run_times": ["r²SCAN+rVV10 relaxation, perturbation theory with a field and Allen–Feldman sums in our DFT code (100 atoms): 792 s on 16 vCPUs (AMD EPYC)."]}